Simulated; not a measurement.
{"film": "NiSi2", "face": "NiSi₂(111)", "precursor": "Ni(acac)2", "co_reactants": ["SiH2Cl2"], "abbreviations": {"Hacac": "acetylacetone (enol), C5H8O2", "acac": "acetylacetonate, C5H7O2"}, "about": "A calculated cycle of thermal atomic layer deposition (ALD), in growth on one face of the film itself, so it says nothing of nucleation on another material. Its values are calculated, and use a measurement only where they say so. The precursor and the process may never have been tried, and volatility wasn't calculated. * marks an adsorbed species, (g) a gas and (s) a solid. Formulas show which atoms are joined, and no multiple bonds.", "caveat": "In rev-vdW-DF2's tests of this slab with Cl, CO and an adatom, a finer k-mesh than the energies' moved an energy of adsorption by up to 0.02 eV (2.5%), a wider cell (where the site was the same) by 0.009 eV (1.1%), and more held layers by 0.01 eV (1.2%), where the percentages are of those energies' mean size.", "series": ["Thermal ALD on NiSi₂(111) with SiH2Cl2, in which the metal's precursor changes", "Thermal ALD on NiSi₂(111) from Ni(acac)2, in which the co-reactant changes", "Thermal ALD from Ni(acac)2 and SiH2Cl2, in which the film or its face changes"], "conditions": "Ni(acac)2 at 10 Pa for 2 s, then SiH2Cl2 at 100 Pa for 10 s, each followed by 5 s in vacuum.", "method": {"slab": "The slab was cut from the crystal at rev-vdW-DF2's lattice (a = 5.437 Å), and is 10.9 Å thick, with its lowest 50% of atoms held and Si outermost. In rev-vdW-DF2 it had the lowest surface energy of 18 endings of 9 low-index faces that aren't polar, each in its smallest cell, at chemical potentials midway between those of the film's equilibria with its two neighbouring solids.", "dft": "Plane-wave PAW DFT in our DFT code. Each adsorbed fragment and each step was calculated alone on a slab about 11 to 14 Å wide. Learned potentials proposed poses and paths, and rev-vdW-DF2 gave the structures and the adsorbates' harmonic vibrations. r²SCAN+rVV10, optB88-vdW and RPBE are single points on those. optB88-vdW is close kin to rev-vdW-DF2, so their agreement shows little. RPBE has no dispersion, and can leave a molecule unbound on those structures, which acts as a false barrier to its landing, so its kinetics means little for bulky precursors.", "network": "The steps were listed by rule: the loss of each ligand, the scissions of small fragments, chosen transfers of H and of ligands, and the ways to volatile products. A step outside that list may be faster. A metal complex or silane that any of our cycles doses is taken only in the pose in which it lands, even where a step makes it on the face. Some have a form that is lower by 0.2 to about 2 eV, so such a step can be far too slow. A larger ligand breaks down only by the one or two routes that a rough search with the learned potential PET-MAD found easiest, and takes H in one order. That choice matters: for one Ru precursor, adding other cycles' carbon fragments cut the growth 7 to 600 times, and the precursor's own deposition thousands of times.", "rates": "Harmonic transition-state theory, on the adsorbates' own modes less a saddle's lowest, with those under 50 cm⁻¹ raised to that, and ideal gases with their full entropy. There's no tunnelling, and equivalent paths count once. Diffusion and a molecule's landing in its adsorbed state are assumed to have no barrier. An atom joins or leaves a solid, with no barrier, as a bare adatom. On a flat face a lone one usually lies well above the solid, so the last ligand may leave more easily at a real step or island. A metal atom can also do so with one of the face's O, as at a kink, and in a further run with one halogen. Either can give etching, which may or may not be real. Where DFT's layers of a compound film's own elements, or of Al or Zn, gather into islands, atoms also pass straight between those and the solids, which can speed etching as well as growth, though a step's values are a lone adatom's. Other atoms first have to leave theirs.", "simulation": "Our own mean-field rate equations, with 15 sites a nm² and nothing fitted to measurements, ran from the clean face for up to 100 cycles. Residues can go on building up for thousands, so even a growth that isn't marked as still changing may later fall, or stop. By-products never return, one with a metal, Si or B but no C or H leaves no faster than its vapour pressure in that functional allows (where it isn't also a reactant, and the calculated solids and 100 Pa of O2 can make it up; RPBE's is often many powers of ten above the others', and can give false etching), and the face keeps its structure. In a cycle, residues stay on top and block the face, and a solid that their chemical potentials favour is only noted. The precursor was also run by itself, on the steps that all its cycles on this face share, and once more with its metal's carbides, nitrides, oxides and phosphides free to grow and one atomic layer of the film within reach. Any carbon of its own can also become graphite, with no barrier, in a third such run, and in no other. In those three its own O, and its N except on a nitride, are crowded as its other fragments are. No other solid has a surface of its own, so the model can miss the growth of an oxide that ends a real window. The cycles ended sooner only where they repeated exactly, or were very slow to integrate. Any others are marked as still changing if their deposit varied by over 5% plus 0.005 atoms a nm² in the last 30, unless they swing. A swing's mean can depend on the time steps. The metal and each calculated compound of the film's two elements can grow, with no barrier to nucleation or to mixing, though a bare metal atom reaches a compound only through its pure solid, and one atomic layer of the earlier film can react in each cycle, or in the whole of a reactant's run by itself. Many windows rest on that depth. Si or B that nothing takes up stays adsorbed, so its dose limits itself by assumption. Bare foreign adatoms that are under 1e-20 a site name no solid, unless the face also holds islands of them, or bare carbon chains.", "crowding": "A fragment's binding weakens as in DFT's layers of it, or of one with the same two or more atoms other than H, and steeply beyond the densest, which a small cell can make too sharp for a large ligand. Any other, and NH3, is raised by the layer's spreading pressure times its van der Waals footprint, and if it's volatile by at most its binding. Any attraction in DFT's layers is left out, unless single atoms gather into islands. A gas with a calculated vapour pressure counts as volatile above 1e-4 Pa, a sharp switch that can itself start or stop the growth. Only this cycle's own layers lend their curves, so another cycle on this face may crowd the same fragment differently. A molecule that may lie on top of the layer takes almost no room, so one that evaporates slowly can pile up past a layer. A metal complex's saddle is raised as its reactants are, and any other by the mean of its two sides. There are no hydrogen bonds between unlike species, so NH3 and H2O are hindered too much. In 5678 of our rev-vdW-DF2 calculations of a fragment or a saddle in a layer of another, made after this rule was chosen, the mean rise was 0.52 eV, and 0.80 eV by this rule, whose mean error was 0.50 eV (77% of the rises' mean size). 40% of those layers were of O, CO, Cl or F, and 75% on pure metals. A full layer can jam, since a step's products need their whole size in it, which can give a false lack of growth. Growth can be very sensitive to those sizes: making one residue 7% smaller cut one cycle's a hundredfold, and giving fragments that differ only in H their own sizes, in place of one, moved some onsets by over 200 K, in several functionals alike. The model also assumes that H crowds only H, that bare metal atoms crowd only each other, that a co-reactant's own O, N, halogen, Si, B, Al or Zn species crowd only each other (but for O beside a halide or oxide precursor), and that all the rest crowd each other. In DFT's layers those groups do crowd each other. The assumption stands in for a real layer's defects and for reactions on top of it, so the groups' amounts can add up to more than a real face holds. One further run has a single group. Where a layer was calculated in two cells, and its lone fragment binds more strongly in the wider one than in the narrower, that gain is left out, as is any smaller repulsion."}, "checks_against_measurements": ["This model missed our pass mark against published processes (70% of each outcome right, and temperatures within 50 K, better than guessing their median and 75% in order). So did an earlier version, whose cases guided its changes. It ran at its own doses, on flat faces, and is fitted to no case, but wasn't built blind to any. Growth counted, self-limited or not, at any temperature that the paper tried, unless one foreign solid stayed favoured. The figures are rev-vdW-DF2's. Its new cases are too few for a pass. Of 6 processes that grew the metal, it grew it in 3, but all of those are just old cases with one more dose. In 6 that grew an oxide or a nitride, it grew no metal, but nothing else either. For 7 precursors, its temperatures of decomposition were a mean 219 K from the published ones (42% of the absolute temperature; +162 K with its sign), or 120 K (23%; +40 K) if their carbon can become graphite, against 85 K for guessing their median. Many of the published ones are only upper bounds, and one is disputed. On the old cases, which are no test of the changes, it grew the metal in 19 of the 24 that did (RPBE in 4, and rev-vdW-DF2 in 2 if every adsorbate crowds every other), and wrongly in 3 of the 11 that didn't. It was off by 78 K (16%; +58 K) in 18 lowest reported temperatures of growth, against 47 K for guessing, and by 267 K (50%; +255 K) in 8 of decomposition, or 126 K (24%; +37 K) with graphite, against 86 K. Temperatures outside 50 to 650 °C count as those ends, and without graphite 9 of the 15 precursors didn't decompose below 650 °C. Most of the processes that grew the metal burn the ligands of Ru, Rh or Ir, and none confirms the model's growth from a chloride, or of a silicide or an aluminide.", "Against the tabulated enthalpies of 26 whole reactions of 12 precursors (halides, carbonyls and RuO₄), for each molecule of precursor, the mean absolute error was 1.57 eV (47% of the mean size) in rev-vdW-DF2, 1.59 (47%) in r²SCAN+rVV10, 1.94 (57%) in optB88-vdW and 1.76 (52%) in RPBE. Every one was too far uphill in every method, so the methods' spread doesn't show this error. VASP repeated three of them in all but RPBE, and was a further 0.05 to 0.36 eV uphill (2% to 13% of the error). In rev-vdW-DF2, 93 differences between them of over 0.3 eV (5.1 on average) were 15% off, and 95% had the right sign. So rev-vdW-DF2 missed our pass mark (0.5 eV and 15%). For 3 that burn two precursors' ligands, the mean absolute error was 5.53 eV (8.9% of the mean size) in rev-vdW-DF2, 4.46 (7.1%) in r²SCAN+rVV10, 5.67 (9.1%) in optB88-vdW and 4.88 (7.8%) in RPBE. So rev-vdW-DF2 missed our pass mark (the same).", "Against 15 barriers of small molecules on Ru, Rh, Ir and NiAl, derived from measurements (three are those of functionals that match molecular beams, one of them RPBE), the mean absolute error was 0.41 eV (46% of the mean size) in rev-vdW-DF2, 0.50 (55%) in r²SCAN+rVV10, 0.35 (39%) in optB88-vdW and 0.16 (18%) in RPBE. On average rev-vdW-DF2 put the 7 from the gas 0.56 eV (77%) too low, the 5 splittings on the surface 0.29 eV (31%) too low and the 3 recombinations 0.28 eV (22%) too high. In rev-vdW-DF2, 29 differences between them of over 0.2 eV (0.87 on average) were 58% off, and 86% had the right sign. So rev-vdW-DF2 missed our pass mark (0.2 eV and 25%, with differences under 50% off and 85% right in sign). RPBE met it. Trends between faces are barely tested. No measured case had a halogen, a precursor or a large ligand, or was on Mo or a silicide.", "Against 9 binding energies of H, O and small molecules on Ru, Rh and Ir, derived from measurements, the mean absolute error was 0.33 eV (29% of the mean size) in rev-vdW-DF2, 0.49 (43%) in r²SCAN+rVV10, 0.33 (29%) in optB88-vdW and 0.29 (25%) in RPBE. In rev-vdW-DF2, all of them were too strong. RPBE's error is mostly that of NH₃ and two alkanes, which it binds too weakly or not at all. In rev-vdW-DF2, 7 differences between them of over 0.2 eV (0.61 on average) were 25% off, and 100% had the right sign. So rev-vdW-DF2 missed our pass mark (0.2 eV and 25%, with differences under 50% off and 85% right in sign). Trends between faces are barely tested. No measured case had a halogen, a precursor or a large ligand, or was on Mo or a compound."], "this_network": {"fragments": 81, "steps": {"with a saddle": 111, "with no saddle on their lowest proposed path": 2, "with an estimated top": 4, "dropped, since a fragment of theirs falls apart by itself": 2}, "layers": 17}, "how_steps_are_given": "Each functional's list is the reaction energy and the barrier (electronic, in eV), and log10 of the rate constant per second at 200, 300 and 400 °C. All are for the bare face, and count from reactants that lie apart, so crowding changes them. A rate is the constant times each reactant's coverage, and a landing's is for one site at its dose's pressure. The bonds and the prefactor are rev-vdW-DF2's, and the prefactor goes with the electronic barrier at 300 °C. The lists of fastest steps rank only scissions, chosen transfers and desorption, and not additions or most other reverse steps, which may be faster.", "cycle": {"simulation": "rev-vdW-DF2's at 400 °C", "outcome": "no growth of NiSi2, with solid SiO2 favoured", "route": "A closed route for one unit of film, which doesn't run at any useful rate. It's pieced together from the commonest steps in any of that simulation's cycles, with a preference for taking up a co-reactant and for ordinary by-products.", "net": {"reaction": "Ni(acac)2(g) + 4 SiH2Cl2(g) → NiSi2(s) + 2 CH3C(O)CHCCH2(g) + 2 SiCl2(g) + H2(g) + 4 HCl(g) + 2 H2O(g)", "electronic energy, and free energy at 200, 300 and 400 °C with each gas at 1 bar, in eV": {"rev-vdW-DF2": [7.93, 3.19, 2.27, 1.36], "r²SCAN+rVV10": [9.21, 4.48, 3.56, 2.64], "optB88-vdW": [8.47, 3.74, 2.82, 1.91], "RPBE": [7.24, 2.5, 1.59, 0.67]}, "agreement": "The functionals agree on the sign at 300 °C, where they differ by up to 1.97 eV, or 77% of its mean size.", "by_other_methods": {"about": "Enthalpy at 298 K, partly from measurement. The gases and the solid's free atoms are in each method, in Gaussians, with rev-vdW-DF2's vibrations. The atoms condense by their elements' measured enthalpies of sublimation (CRC Handbook, 2000), and a compound forms from its elements in rev-vdW-DF2. It has no spin–orbit coupling, whose lowering of a heavy atom would put deposition further downhill. No rate or simulation uses it. Against the tabulated enthalpies of 12 reductions of gaseous halides and oxides by H₂, the mean absolute error was 0.46 eV (20% of the mean size) in ωB97M-V, 0.55 (23%) in ωB97M(2) and 0.35 (15%) in CCSD(T). So ωB97M-V missed our pass mark (0.5 eV and 15%). On the 26 reactions by which the slabs' methods were checked, the mean absolute error was 0.72 eV (21% of the mean size) in ωB97M-V, 0.85 (25%) in ωB97M(2) and 0.32 (9.4%) in CCSD(T). On the 3 that burn ligands, the mean absolute error was 1.68 eV (2.7% of the mean size) in ωB97M-V, 1.68 (2.7%) in ωB97M(2) and 0.32 (2.1%) in CCSD(T) (on the 1 that gave a value). No scored case had Rh or Ir. The double hybrid ωB97M(2) can break down on Ni and Co complexes: it gives 4.0 eV for Ni(CO)4 → Ni + 4 CO, over twice CCSD(T)'s 1.9. No scored case had Co.", "enthalpy_at_25_°C_eV": {"CCSD(T)": 7.85, "ωB97M-V": 7.67, "ωB97M(2)": 8.45}}}, "doses": [{"dose": "Ni(acac)2", "sum": "Ni(acac)2(g) + 2 Si* → NiSi2(s) + 2 CH3C(O)CHCCH2(g) + H2(g) + 2 O*", "steps": [{"step": "Ni(acac)2(g) → Ni(acac)2*", "rev-vdW-DF2": [-1.79, 0.0, 3.7, 3.7, 3.6], "r²SCAN+rVV10": [-2.41, 0.0, 3.7, 3.7, 3.6], "optB88-vdW": [-1.97, 0.0, 3.7, 3.7, 3.6], "RPBE": [0.11, 0.11, -3.3, -2.9, -2.7]}, {"step": "Ni(acac)2* → Ni(acac)* + acac*", "note": "Its lowest proposed path only rose, with no saddle, so the barrier is a lower bound for that path.", "rev-vdW-DF2": [-1.74, 0.15, 9.5, 9.7, 9.9], "r²SCAN+rVV10": [-1.32, 0.25, 8.4, 8.8, 9.1], "optB88-vdW": [-1.65, 0.14, 9.6, 9.8, 9.9], "RPBE": [-1.58, 0.58, 4.9, 5.9, 6.6], "log10_prefactor": 11.0}, {"step": "Ni(acac)* → Ni* + acac*", "rev-vdW-DF2": [0.15, 0.26, 10.5, 11.0, 11.3], "r²SCAN+rVV10": [0.12, 0.28, 10.3, 10.8, 11.2], "optB88-vdW": [0.16, 0.24, 10.7, 11.1, 11.5], "RPBE": [-0.02, 0.14, 11.7, 12.0, 12.2], "bonds_at_the_saddle": "Ni–C 2.97 Å", "log10_prefactor": 13.3}, {"step": "acac* → CH3C(O)CHC(CH2)O* + H*", "times": "2", "rev-vdW-DF2": [0.02, 0.56, 7.3, 8.1, 8.7], "r²SCAN+rVV10": [-0.05, 0.58, 7.1, 8.0, 8.5], "optB88-vdW": [-0.05, 0.56, 7.4, 8.2, 8.7], "RPBE": [0.1, 0.72, 5.6, 6.7, 7.5], "bonds_at_the_saddle": "C–H 1.57 Å", "log10_prefactor": 13.1}, {"step": "CH3C(O)CHC(CH2)O* → CH3C(O)CHCCH2* + O*", "times": "2", "rev-vdW-DF2": [0.05, 0.63, 6.1, 7.2, 8.0], "r²SCAN+rVV10": [0.01, 0.73, 5.1, 6.4, 7.3], "optB88-vdW": [0.07, 0.57, 6.7, 7.7, 8.4], "RPBE": [0.12, 0.61, 6.4, 7.4, 8.2], "bonds_at_the_saddle": "C–O 2.19 Å", "log10_prefactor": 12.8}, {"step": "CH3C(O)CHCCH2* → CH3C(O)CHCCH2(g)", "times": "2", "rev-vdW-DF2": [2.82, 2.82, -9.1, -4.0, -0.4], "r²SCAN+rVV10": [3.18, 3.18, -13.0, -7.2, -3.2], "optB88-vdW": [2.82, 2.82, -9.1, -4.0, -0.5], "RPBE": [1.54, 1.54, 4.6, 7.3, 9.2], "log10_prefactor": 20.8}, {"step": "2 H* → H2*", "rev-vdW-DF2": [0.52, 1.32, 0.0, 2.3, 3.9], "r²SCAN+rVV10": [0.79, 1.58, -2.8, 0.0, 1.9], "optB88-vdW": [0.54, 1.36, -0.5, 1.9, 3.5], "RPBE": [0.45, 1.36, -0.5, 1.9, 3.5], "bonds_at_the_saddle": "H–H 1.08 Å", "log10_prefactor": 13.9}, {"step": "H2* → H2(g)", "rev-vdW-DF2": [0.05, 0.05, 11.3, 11.2, 11.1], "r²SCAN+rVV10": [0.04, 0.04, 11.4, 11.3, 11.2], "optB88-vdW": [0.06, 0.06, 11.1, 11.1, 11.0], "RPBE": [-0.02, 0.0, 12.0, 11.8, 11.6], "log10_prefactor": 11.6}, {"step": "Ni* → Ni(s)", "reaction_energy_eV": {"rev-vdW-DF2": 0.28, "r²SCAN+rVV10": 0.28, "optB88-vdW": 0.23, "RPBE": 0.4}}, {"step": "Ni(s) + Si* → NiSi(s)", "reaction_energy_eV": {"rev-vdW-DF2": -1.08, "r²SCAN+rVV10": -1.17, "optB88-vdW": -0.95, "RPBE": -0.95}}, {"step": "NiSi(s) + Si* → NiSi2(s)", "reaction_energy_eV": {"rev-vdW-DF2": -0.1, "r²SCAN+rVV10": -0.3, "optB88-vdW": 0.01, "RPBE": -0.04}}]}, {"dose": "SiH2Cl2", "sum": "4 SiH2Cl2(g) + 2 O* → 2 SiCl2(g) + 4 HCl(g) + 2 H2O(g) + 2 Si*", "steps": [{"step": "SiH2Cl2(g) → SiH2Cl2*", "times": "4", "rev-vdW-DF2": [-0.36, 0.0, 4.9, 4.9, 4.8], "r²SCAN+rVV10": [-0.37, 0.0, 4.9, 4.9, 4.8], "optB88-vdW": [-0.45, 0.0, 4.9, 4.9, 4.8], "RPBE": [0.19, 0.19, -0.4, 0.2, 0.7]}, {"step": "SiH2Cl2* → SiHCl2* + H*", "times": "4", "rev-vdW-DF2": [-0.76, 0.5, 7.4, 8.2, 8.8], "r²SCAN+rVV10": [-0.96, 0.56, 6.8, 7.7, 8.4], "optB88-vdW": [-0.75, 0.54, 7.0, 7.8, 8.4], "RPBE": [-0.63, 0.59, 6.5, 7.5, 8.1], "bonds_at_the_saddle": "Si–H 1.65 Å", "log10_prefactor": 12.6}, {"step": "SiHCl2* → SiHCl* + Cl*", "times": "4", "rev-vdW-DF2": [-0.04, 0.71, 4.9, 6.2, 7.1], "r²SCAN+rVV10": [0.0, 0.84, 3.5, 5.0, 6.1], "optB88-vdW": [-0.02, 0.79, 4.0, 5.5, 6.5], "RPBE": [-0.05, 0.85, 3.4, 5.0, 6.1], "bonds_at_the_saddle": "Cl–Si 2.28 Å", "log10_prefactor": 12.4}, {"step": "SiHCl* → SiH* + Cl*", "times": "2", "rev-vdW-DF2": [-0.26, 0.27, 9.8, 10.3, 10.6], "r²SCAN+rVV10": [-0.34, 0.29, 9.5, 10.1, 10.4], "optB88-vdW": [-0.24, 0.31, 9.4, 9.9, 10.3], "RPBE": [-0.2, 0.38, 8.6, 9.3, 9.8], "bonds_at_the_saddle": "Si–Cl 2.50 Å", "log10_prefactor": 12.6}, {"step": "SiHCl* → SiCl* + H*", "times": "2", "rev-vdW-DF2": [0.02, 0.39, 9.6, 10.2, 10.6], "r²SCAN+rVV10": [-0.05, 0.36, 9.9, 10.5, 10.9], "optB88-vdW": [0.03, 0.46, 8.8, 9.5, 10.1], "RPBE": [0.03, 0.38, 9.6, 10.2, 10.7], "bonds_at_the_saddle": "Si–H 1.93 Å", "log10_prefactor": 13.6}, {"step": "SiCl* + Cl* → SiCl2*", "times": "2", "rev-vdW-DF2": [0.21, 0.4, 8.0, 8.7, 9.2], "r²SCAN+rVV10": [0.26, 0.48, 7.1, 8.0, 8.6], "optB88-vdW": [0.19, 0.41, 7.8, 8.6, 9.1], "RPBE": [0.19, 0.41, 7.9, 8.6, 9.2], "bonds_at_the_saddle": "Si–Cl 2.41 Å", "log10_prefactor": 12.2}, {"step": "SiCl2* → SiCl2(g)", "times": "2", "rev-vdW-DF2": [1.76, 1.76, -0.9, 2.1, 4.2], "r²SCAN+rVV10": [2.03, 2.03, -3.8, -0.3, 2.2], "optB88-vdW": [1.78, 1.78, -1.1, 1.9, 4.1], "RPBE": [1.18, 1.18, 5.2, 7.2, 8.5], "log10_prefactor": 17.6}, {"step": "SiH* → Si* + H*", "times": "2", "note": "Its lowest proposed path only rose, with no saddle, so the barrier is a lower bound for that path.", "rev-vdW-DF2": [-0.28, 0.14, 11.8, 12.0, 12.2], "r²SCAN+rVV10": [-0.3, 0.19, 11.3, 11.6, 11.8], "optB88-vdW": [-0.32, 0.14, 11.8, 12.0, 12.2], "RPBE": [-0.33, 0.14, 11.8, 12.0, 12.1], "log10_prefactor": 13.2}, {"step": "Cl* + H* → HCl*", "times": "4", "rev-vdW-DF2": [1.38, 1.63, -3.2, -0.4, 1.7], "r²SCAN+rVV10": [1.62, 1.89, -6.0, -2.6, -0.3], "optB88-vdW": [1.44, 1.69, -3.9, -0.9, 1.2], "RPBE": [1.24, 1.66, -3.6, -0.6, 1.4], "bonds_at_the_saddle": "Cl–H 1.53 Å", "log10_prefactor": 14.0}, {"step": "HCl* → HCl(g)", "times": "4", "rev-vdW-DF2": [0.2, 0.2, 12.0, 12.2, 12.3], "r²SCAN+rVV10": [0.2, 0.2, 12.0, 12.2, 12.3], "optB88-vdW": [0.23, 0.23, 11.7, 11.9, 12.1], "RPBE": [-0.01, 0.0, 13.0, 13.1, 13.1], "log10_prefactor": 13.9}, {"step": "H* + O* → OH*", "times": "2", "rev-vdW-DF2": [-0.78, 0.72, 5.7, 6.9, 7.8], "r²SCAN+rVV10": [-0.86, 0.81, 4.8, 6.1, 7.1], "optB88-vdW": [-0.68, 0.81, 4.7, 6.1, 7.1], "RPBE": [-0.75, 0.88, 4.0, 5.5, 6.6], "bonds_at_the_saddle": "O–H 1.48 Å", "log10_prefactor": 13.3}, {"step": "OH* + H* → H2O*", "times": "2", "rev-vdW-DF2": [1.16, 1.65, -4.2, -1.2, 0.8], "r²SCAN+rVV10": [1.35, 1.85, -6.3, -3.0, -0.6], "optB88-vdW": [1.26, 1.77, -5.5, -2.4, -0.1], "RPBE": [1.13, 1.73, -5.1, -2.0, 0.2], "bonds_at_the_saddle": "O–H 1.32 Å", "log10_prefactor": 13.2}, {"step": "H2O* → H2O(g)", "times": "2", "rev-vdW-DF2": [0.26, 0.26, 12.7, 13.0, 13.1], "r²SCAN+rVV10": [0.35, 0.35, 11.8, 12.2, 12.5], "optB88-vdW": [0.25, 0.25, 12.9, 13.1, 13.1], "RPBE": [-0.05, 0.0, 13.0, 13.1, 13.1], "log10_prefactor": 15.3}]}]}, "competing_reactions": {"fastest_steps_of_each_reactant_and_ligand": {"Ni(acac)2*": [{"step": "Ni(acac)2* → Ni(acac)* + acac*", "values": "as above"}, {"step": "Ni(acac)2* → Ni(acac)2(g)", "rev-vdW-DF2": [1.79, 1.79, -0.3, 2.9, 5.2], "r²SCAN+rVV10": [2.41, 2.41, -6.9, -2.5, 0.6], "optB88-vdW": [1.97, 1.97, -2.2, 1.4, 3.9], "RPBE": [-0.11, 0.0, 13.0, 13.1, 13.1], "log10_prefactor": 18.7}, {"step": "Ni(acac)2* + H* → Ni(acac)* + Hacac*", "note": "Its top isn't a converged saddle, but is held where a learned potential's was.", "rev-vdW-DF2": [-1.5, 1.3, 2.9, 4.0], "r²SCAN+rVV10": [-0.99, 1.13, -1.0, 1.0, 2.4], "optB88-vdW": [-1.36, 0.95, 0.9, 2.5, 3.7], "RPBE": [-1.17, 1.44, -4.3, -1.7, 0.1], "log10_prefactor": 10.9}], "SiH2Cl2*": [{"step": "SiH2Cl2* → SiH2Cl2(g)", "rev-vdW-DF2": [0.36, 0.36, 12.5, 12.9, 13.1], "r²SCAN+rVV10": [0.37, 0.37, 12.3, 12.8, 13.1], "optB88-vdW": [0.45, 0.45, 11.5, 12.1, 12.5], "RPBE": [-0.19, 0.0, 13.0, 13.1, 13.1], "log10_prefactor": 16.1}, {"step": "SiH2Cl2* → SiHCl2* + H*", "values": "as above"}, {"step": "SiH2Cl2* → SiH2Cl* + Cl*", "rev-vdW-DF2": [-0.87, 0.58, 6.2, 7.2, 8.0], "r²SCAN+rVV10": [-1.01, 0.68, 5.2, 6.4, 7.2], "optB88-vdW": [-0.86, 0.6, 6.0, 7.1, 7.8], "RPBE": [-0.74, 0.85, 3.4, 4.9, 6.0], "bonds_at_the_saddle": "Cl–Si 2.25 Å", "log10_prefactor": 12.3}], "acac*": [{"step": "acac* → CH3C(O)CHC(CH2)O* + H*", "values": "as above"}]}, "the_precursor_alone": {"about": "One dose and purge of the precursor on the clean face at 400 °C, in rev-vdW-DF2's simulation.", "gases_given_off_less_taken_up_per_nm2": {"CH3C(O)CHCCH2(g)": 7.5, "Ni(acac)2(g)": -4.6, "H2(g)": 3.2, "CH3CCH(g)": 1.7, "C2H4(g)": 1.4, "C2H2(g)": 0.27, "H2O(g)": 0.0088}, "left_on_each_nm2": {"O*": 11, "Si*": 0.35}, "one_of_its_routes": "NiSi2(s) + Ni(acac)2(g) → 2 NiSi(s) + 2 CH3C(O)CHCCH2(g) + H2(g) + 2 O*", "steps": [{"step": "Ni(acac)2(g) → Ni(acac)2*", "values": "as above"}, {"step": "Ni(acac)2* → Ni(acac)* + acac*", "values": "as above"}, {"step": "Ni(acac)* → Ni* + acac*", "values": "as above"}, {"step": "acac* → CH3C(O)CHC(CH2)O* + H*", "times": "2", "values": "as above"}, {"step": "CH3C(O)CHC(CH2)O* → CH3C(O)CHCCH2* + O*", "times": "2", "values": "as above"}, {"step": "CH3C(O)CHCCH2* → CH3C(O)CHCCH2(g)", "times": "2", "values": "as above"}, {"step": "2 H* → H2*", "values": "as above"}, {"step": "H2* → H2(g)", "values": "as above"}, {"step": "Ni* → Ni(s)", "values": "as above"}, {"step": "NiSi2(s) → NiSi(s) + Si*", "times": "2", "reaction_energy_eV": {"rev-vdW-DF2": 0.1, "r²SCAN+rVV10": 0.3, "optB88-vdW": -0.01, "RPBE": 0.04}}, {"step": "1/2 Ni(s) + Si* → 1/2 NiSi2(s)", "times": "2", "reaction_energy_eV": {"rev-vdW-DF2": -0.59, "r²SCAN+rVV10": -0.73, "optB88-vdW": -0.47, "RPBE": -0.49}}]}, "by_thermodynamics": {"about": "Each reactant's most favourable overall reaction by itself or with the film, whatever its rate, among the calculated solids and this network's gases, by rev-vdW-DF2's free energy at 300 °C.", "Ni(acac)2": {"reaction": "13 NiSi2(s) + Ni(acac)2(g) → 14 NiSi(s) + 2 SiO2(s) + 10 SiC(s) + 7 H2(g)", "electronic energy, and free energy at 200, 300 and 400 °C with each gas at 1 bar, in eV": {"rev-vdW-DF2": [-15.15, -18.74, -19.17, -19.61], "r²SCAN+rVV10": [-15.16, -18.76, -19.19, -19.63], "optB88-vdW": [-16.66, -20.26, -20.69, -21.13], "RPBE": [-10.45, -14.05, -14.48, -14.92]}, "agreement": "The functionals agree on the sign at 300 °C, where they differ by up to 6.21 eV, or 34% of its mean size."}, "SiH2Cl2": {"reaction": "SiH2Cl2(g) → 1/2 Si(s) + 1/2 SiCl4(g) + H2(g)", "electronic energy, and free energy at 200, 300 and 400 °C with each gas at 1 bar, in eV": {"rev-vdW-DF2": [-0.11, -0.29, -0.31, -0.35], "r²SCAN+rVV10": [-0.09, -0.27, -0.3, -0.33], "optB88-vdW": [-0.08, -0.26, -0.29, -0.32], "RPBE": [0.05, -0.13, -0.16, -0.19]}, "agreement": "The functionals agree on the sign at 300 °C, where they differ by up to 0.15 eV, or 57% of its mean size."}}, "decomposition_in_the_gas": {"method": "Single points in Gaussian bases in our DFT code, on PBE0-D3(BJ) structures, for the single steps that a search with the learned potential OrbMol-v2 found likeliest. Saddles have transition-state theory's rates, and bonds that break without one a ceiling, from rejoining at every collision. The rates are for 10 Pa of the vapour in 100 Pa of N2, and are forward ones alone, so less is lost where the products rejoin. Surfaces, chains and routes of several steps aren't counted, and can be far faster. Against 5 measured rates of silanes' and aluminium alkyls' eliminations at high pressure, the rates were off by a mean factor of 18.1 in ωB97M-V, 19.8 in PBE0-D3(BJ) and 86.0 in r²SCAN-D4. As free-energy barriers, in ωB97M-V, 8 differences between them of over 0.2 eV (0.68 on average) were 29% off, and 100% had the right sign. So ωB97M-V missed our pass mark (tenfold, with differences under 50% off and 85% right in sign). No transition metal's rate was checked, nor the slowing at low pressure. These rates aren't in the simulation.", "Ni(acac)2": {"fastest_at_400_°C": "Ni(acac)2 → Ni(acac)(CH3) + CH3C(O)CHCO", "doubts": ["Some of these results are doubtful; see the notes after them."], "log10 of a ceiling on the calculated channels' forward rate per second at 200, 300 and 400 °C": {"ωB97M-V": [-10.2, -6.0, -3.0], "PBE0-D3(BJ)": [-9.4, -5.3, -2.4], "r²SCAN-D4": [-10.0, -4.3, -0.3], "ωB97M(2)": [-12.4, -6.2, -1.9], "CCSD(T)": [-10.5, -4.7, -0.6]}, "notes_on_the_results": {"doubts": ["The fastest channel, Ni(acac)2 → Ni(acac)(CH3) + CH3C(O)CHCO, needs a change of spin, so its real rate may be lower by many powers of ten.", "ωB97M-V's barrier of Ni(acac)2 → Ni(acac)(CH3) + CH3C(O)CHCO is 31 kJ/mol above CCSD(T)'s 192 (both electronic), so the main value is unsure."]}}, "SiH2Cl2": {"fastest_at_400_°C": "SiH2Cl2 → SiHCl + HCl", "log10 of the calculated channels' forward rate per second at 200, 300 and 400 °C": {"ωB97M-V": [-18.9, -13.3, -9.4], "PBE0-D3(BJ)": [-17.4, -12.1, -8.4], "r²SCAN-D4": [-18.2, -12.7, -8.9], "ωB97M(2)": [-19.7, -14.0, -10.0], "CCSD(T)": [-19.3, -13.6, -9.7]}}}}, "simulated_growth": {"about": "Simulated every 25 °C. Growth is the metal's atoms a nm² in the last cycle, and counts from 0.15. It's unlimited, as in chemical vapour deposition, if it's over 30 or if a dose of the precursor by itself still deposits over a quarter as much after 200 to 1,900 s of it, on the shared steps, which lack any traps or routes that this cycle's add. That deposit may then still be changing, by tenfold or more. What one reactant deposits otherwise is named at about that share, and etching is a net loss of the metal. Such rates assume an endless supply of gas. Self-limited growth needn't be saturated, since the cycle may clear the residues that stop a reactant by itself. A window is where growth is self-limited, the metal's share of the deposit is within 9 at.% of the film's, the precursor doesn't go on depositing with its residues, and no foreign solid is named. One is named only if it's favoured at the end of every dose (in unlimited growth, of the precursor's), among the elements and the incomplete set of compounds, nearly all binary, that were calculated. The face also has to hold over one atom a nm² of each of its foreign elements, even if only in whole ligands, so a solid may be favoured within a window too. Of several, the one that gains most for each of its atoms is named, though another may be more stable. All four functionals put every checked deposition from a halide, a carbonyl or RuO4 too far uphill, by about half of its enthalpy's mean size, so a lack of growth, or etching, may be false even where they agree.", "doubt": "The precursor's carbon has no sink in the model's main runs, so any that stays shuts the face, and limits the growth by assumption. A lack of deposition by the precursor alone, or a window's upper end, is therefore no sign that it's stable. In the other limit, if its carbon can also become graphite with no barrier, which may be too easy, the precursor alone still stops up to 650 °C in rev-vdW-DF2. Other residues, or fragments that don't reach bare C, can still shut the face, so that is no sign of stability either. Near or below the simulated amounts of Cl* and O*, DFT's layers rebuild the face or react, so their saturation is unsure, and a real face may go on reacting.", "rev-vdW-DF2": {"outcomes": {"50 to 650 °C": "no growth of NiSi2, with solid SiO2 favoured"}, "°C": [100, 150, 200, 250, 300, 350, 400], "Ni in a cycle": [0.0054, 0.017, 0, 0, 0, 0, 0], "Si in a cycle": [0, 0.016, 0, 0, 0, 0, 0], "Ni from the precursor alone, with no sink for its carbon": [0, 0.022, 0, 0, 0, 0, 0], "Ni from the precursor alone, if its residues can form solids, and its carbon graphite, with no barrier": [0, 0.022, 0, 0, 0, 0, 0], "still_changing_in_the_last_cycle": "150 °C", "C left in broken ligands by its first dose": [20, 21, 19, 5.0, 0.69, 0.46, 0.047], "at_400_°C_where_the_cycles_give_no_growth": {"left_on_each_nm2": {"Si*": 16, "O*": 11}, "most_limiting_step": "OH* + H* → H2O*, in the dose and purge of SiH2Cl2. Its barrier on the bare face is 1.65 eV. Made ten times faster both ways, it raises the growth a few cycles later from 0.00087 to 0.032, the most of 16 tried that pile up no residue. Over the last 20 of 200 more cycles the mean growth is 0.047 with that haste, and 0.00087 without."}}, "r²SCAN+rVV10": {"outcomes": {"50 to 650 °C": "no growth of NiSi2, with solid SiO2 favoured"}, "°C": [100, 150, 200, 250, 300, 350, 400], "Ni in a cycle": [0, 0.012, 0, 0, 0, 0, 0], "Si in a cycle": [0, 0, 0, 0.0059, 0.008, 0.0055, 0], "Ni from the precursor alone, with no sink for its carbon": [0, 0.011, 0, 0, 0, 0, 0], "Ni from the precursor alone, if its residues can form solids, and its carbon graphite, with no barrier": [0, 0.011, 0, 0, 0, 0, 0], "still_changing_in_the_last_cycle": "400 °C", "C left in broken ligands by its first dose": [20, 18, 17, 17, 8.4, 0.58, 0.55], "at_400_°C_where_the_cycles_give_no_growth": {"left_on_each_nm2": {"Si*": 15, "O*": 11, "Cl*": 0.19}, "most_limiting_step": "OH* + H* → H2O*, in the dose and purge of SiH2Cl2. Its barrier on the bare face is 1.85 eV. Made ten times faster both ways, it raises the growth a few cycles later from 0.0017 to 0.017, the most of 17 tried that pile up no residue. Over the last 20 of 200 more cycles the mean growth is 0.022 with that haste, and 0.00061 without."}}, "optB88-vdW": {"outcomes": {"50 to 650 °C": "no growth of NiSi2, with solid SiO2 favoured"}, "°C": [100, 150, 200, 250, 300, 350, 400], "Ni in a cycle": [0.015, 0, 0, 0, 0, 0, 0], "Si in a cycle": [0, 0, 0, 0.011, 0, 0, 0], "Ni from the precursor alone, with no sink for its carbon": [0.014, 0, 0, 0, 0, 0, 0], "Ni from the precursor alone, if its residues can form solids, and its carbon graphite, with no barrier": [0.014, 0, 0, 0, 0, 0, 0], "still_changing_in_the_last_cycle": "125 and 250 °C", "C left in broken ligands by its first dose": [20, 23, 17, 4.5, 0.56, 0.12, 0.0056], "at_400_°C_where_the_cycles_give_no_growth": {"left_on_each_nm2": {"Si*": 16, "O*": 11}, "most_limiting_step": "OH* + H* → H2O*, in the dose and purge of SiH2Cl2. Its barrier on the bare face is 1.77 eV. Made ten times faster both ways, it raises the growth a few cycles later from 6.3e-05 to 0.00046, the most of 17 tried that pile up no residue. Over the last 20 of 200 more cycles the mean growth is 0.00087 with that haste, and 6e-05 without."}}, "RPBE": {"outcomes": {"50 to 650 °C": "no growth of NiSi2"}, "°C": [100, 150, 200, 250, 300, 350, 400], "Ni in a cycle": [0, 0, 0, 0, 0, 0, 0], "Si in a cycle": [0, 0, 0, 0, 0, 0, 0], "Ni from the precursor alone, with no sink for its carbon": [0, 0, 0, 0, 0, 0, 0], "Ni from the precursor alone, if its residues can form solids, and its carbon graphite, with no barrier": [0, 0, 0, 0, 0, 0, 0], "C left in broken ligands by its first dose": [0, 0, 0, 0, 0, 0, 0], "at_400_°C_where_the_cycles_give_no_growth": {"left_on_each_nm2": {"Si*": 1.5}, "most_limiting_step": "Ni(acac)2* → Ni(acac)* + acac*, in the dose and purge of Ni(acac)2. Its barrier on the bare face is 0.58 eV. Made ten times faster both ways, it raises the growth a few cycles later from 2e-08 to 1.8e-07, the most of 17 tried that pile up no residue. Over the last 20 of 200 more cycles the mean growth is 1.8e-07 with that haste, and 2e-08 without."}}, "rev-vdW-DF2, if every adsorbate crowds every other": {"50 to 650 °C": "no growth of NiSi2, with solid SiO2 favoured"}, "rev-vdW-DF2, if a metal atom can join or leave the film with one halogen, as at a kink": {"50 to 650 °C": "no growth of NiSi2, with solid SiO2 favoured"}}, "one_simulated_cycle": {"about": "Cycle 55 of rev-vdW-DF2's simulation at 400 °C, on each nm². Only the largest amounts are given.", "doses": [{"dose": "Ni(acac)2", "gases_given_off_less_taken_up": {}, "left_after_its_purge": {"Si*": 16, "O*": 11}, "change_in_solids": {}}, {"dose": "SiH2Cl2", "gases_given_off_less_taken_up": {"SiH2Cl2(g)": -0.19, "SiCl2(g)": 0.19, "H2(g)": 0.19}, "left_after_its_purge": {"Si*": 16, "O*": 11}, "change_in_solids": {}}]}, "simulated_window_up_to_400_°C": {"rev-vdW-DF2": "none", "r²SCAN+rVV10": "none", "optB88-vdW": "none", "RPBE": "none", "agreement": "No functional has one.", "rev-vdW-DF2, if every adsorbate crowds every other": "none", "rev-vdW-DF2, if a metal atom can join or leave the film with one halogen, as at a kink": "none"}}